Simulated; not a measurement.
{"formula": "Hf3GeC2", "space_group": "P6_3/mmc", "property": "plasma frequency and Fermi velocity", "method": {"name": "r²SCAN", "program": "The DFT code and BoltzTraP2 26.3.1", "known_error": "In our tests on 28 metals, its plasma frequencies missed the measured ones by 13% in the median and were mostly too high, most of all in the magnets Fe and FeSn, at 1.7 and 2.6 times the measured."}, "notes": ["BoltzTraP2 interpolated the bands from 4376 irreducible k-points. The sums over the Fermi surface are at 300 K, without spin–orbit coupling. The plasma frequency is Drude's, unscreened. All electrons are taken to have one mean free path λ, which isn't calculated. Correlations that make electrons heavier are left out."], "values": {"plasma_frequency_eV": 4.93, "rms_fermi_velocity_1e5_m_per_s": 7.49, "resistivity_times_mean_free_path_1e-16_ohm_m2": 15.8, "lowest_plasma_frequency_eV": 4.45, "highest_plasma_frequency_eV": 5.15, "resistivity_times_mean_free_path_along_best_axis_1e-16_ohm_m2": 14.9, "resistivity_times_mean_free_path_along_worst_axis_1e-16_ohm_m2": 18.1}, "structure": {"cell": {"a": 3.307, "c": 18.679}, "sites": [["Hf", "2a", 0, 0, 0], ["Hf", "4f", "1/3", "2/3", 0.1366], ["Ge", "2b", 0, 0, 0.25], ["C", "4f", "1/3", "2/3", 0.5736]], "relaxed_in": "r²SCAN", "starting_structure": "a calculated one, made by putting other elements into a structure from the Materials Project or the Crystallography Open Database and relaxing it with the learned potential PET-OMat"}, "ground_state": {"method": "r²SCAN", "program": "dft", "energy_above_hull_meV_per_atom": 0, "magnetic_order": "none"}, "notes_on_the_results": {"notes": ["The plasma frequency is 5.15 eV in the ab plane and 4.45 along c, with a root mean square of 4.93. On their own k-mesh, these sums have 0.24 states per eV and atom at the Fermi level.", "The resistivity times λ is 14.9 × 10⁻¹⁶ Ω m² in the ab plane and 18.1 along c, with a harmonic mean of 15.8."]}, "run_times": {"this_property": ["r²SCAN single point with band energies, 7 runs (12 atoms, 432 k-points): from 27 s (bands at 48 k-points) to 1.9 min (bands at 240 k-points) on 4 vCPUs, summing to 8.1 min.", "r²SCAN single point with band energies, 4 runs (12 atoms, 432 k-points): from 15 s (bands at 320 k-points) to 72 s (bands at 588 k-points) on 16 vCPUs, summing to 2.9 min.", "r²SCAN single point with band energies, 2 runs (12 atoms, 432 k-points): 4 s (bands at 1,458 k-points) and 4 s (bands at 1,459 k-points) on one H100 GPU.", "BoltzTraP2, band interpolation and Boltzmann transport, 5 runs (12 atoms): from 9 s (6 bands, 48 irreducible k-points) to 32 s (7 bands, 1,680 irreducible k-points) on 4 vCPUs (Intel Xeon), summing to 74 s.", "BoltzTraP2, band interpolation and Boltzmann transport (12 atoms, 7 bands, 4,376 irreducible k-points): 2.7 min on 32 vCPUs (AMD EPYC).", "Together these used 2.9 vCPU-hours and 8 s of an H100."]}}